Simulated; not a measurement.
{"formula": "SrCo2AsP", "space_group": "I4mm", "property": "magnetocrystalline anisotropy and orbital moments", "method": {"name": "r²SCAN with spin–orbit coupling, in the projected form, by second variation, summed by tetrahedra, without the spins' canting", "program": "dft", "known_error": "On 20 ferromagnetic metals in our tests, given their measured structures and orders, it had the measured easy direction for 16 and the anisotropy constant within a factor of two for 10, but another order can reverse its sign. r²SCAN has no unique form for spins that can tilt. On 60 random magnets with small cells, in the DFT code but with smearing, older PAW data and coarser k-meshes, the spin–orbit part in its multicollinear form, which we trust less, differed from the projected form's by a median of 21%, and had the other sign for 6."}, "notes": ["The anisotropy is for 0 K, and includes the dipolar energy. We haven't tested the orbital moments against measurements.", "The remaining notes are on the crystal's structure and ground state.", "r²SCAN puts the magnetic metals Cr, Fe and Co too low in energy beside many of their compounds, so one that has been made can seem unstable, most of all where that element is among its competing phases.", "r²SCAN can give a metal moments that are too large, or that the real one lacks, and can choose the wrong order."], "caution": "The crystal's structure or ground state is in some doubt; see the notes after the results.", "structure": {"cell": {"a": 3.867, "c": 11.555}, "sites": [["Sr", "2a", 0, 0, 0], ["Co", "4b", 0, 0.5, 0.2399], ["As", "2a", 0, 0, 0.3497], ["P", "2a", 0, 0, 0.6516]], "relaxed_in": "r²SCAN", "starting_structure": "a calculated one from the Open Quantum Materials Database"}, "values": {"anisotropy_constant_MJ_per_m3": -0.22, "anisotropy_energy_meV_per_magnetic_atom": -0.06, "easy_plane_at_right_angles_to": "c", "direction_is_clear_of_the_k_point_error": true, "spin_magnetisation_T": 0.16, "orbital_moments_μB": {"spins along c": {"Co": 0.013}, "spins along a": {"Co": 0.014}}}, "ground_state": {"method": "r²SCAN", "program": "dft", "energy_above_hull_meV_per_atom": 63, "magnetic_order": "ferromagnetic", "kind_of_order_is_decided_in_this_method": false}, "notes_on_the_results": {"notes": ["Spin–orbit coupling is added to the collinear state by second variation. In r²SCAN the spin moments within atomic spheres are Co 0.61 μB.", "The spins lie in the plane at right angles to c. Along c they cost 0.060 meV per magnetic atom more, so K = −0.221 MJ/m³, to within about 0.005 from the k-points and how they are summed.", "In meV per magnetic atom, the energy along a less that along c is made of −0.055 from spin–orbit coupling in second variation with smearing, −0.002 from removing the smearing and −0.003 from the dipolar fields between the atoms (without a sample's shape). Half the change in each element's spin–orbit energy is Sr −0.006, Co −0.063, As +0.014, P +0.001. That splits what two elements cause together equally between them, and would add up to the first part if second order were exact.", "Orbital moments are means over a site's atoms, projected on orthogonalised (Löwdin) atomic orbitals, in second variation, and positive where parallel to the atom's spin.", "The anisotropy field 2|K|/M would be 3.51 T, but no field, magnetic hardness or energy product is given as a value where μ₀M is under 0.2 T.", "The dipolar part is summed over the spin density of the run without spin–orbit coupling. It leaves out each atom's field on itself, taking an atom to be all the points that lie nearest to it.", "In its projected form, r²SCAN sees the spin density only along the direction that is being tested, so a tilt of the spins away from that direction has no exchange field. Symmetry lets the spins cant when they lie along some of these directions. The projected form leaves out the energy of that canting, which can exceed the whole anisotropy, and reverse its sign.", "The finest k-mesh has 4,096 points. The directions' energies are summed on it by tetrahedra, which have no smearing but converge more slowly with the k-mesh. The density, the spin and orbital moments and the elements' shares have a Gaussian smearing of 0.1 eV. The PAW data and the cutoff, of 561 eV, are the defaults of the DFT code.", "The remaining notes are on the crystal's structure and ground state.", "The magnetic order is undecided, since the lowest states are too close to rank with confidence."]}, "run_times": {"this_property": ["r²SCAN single point (5 atoms, 512 k-points, spin-polarised): 22 s on 4 vCPUs (Intel Xeon).", "NumPy and SciPy, dipolar sum over the spin density: 3 s on 4 vCPUs (Intel Xeon).", "r²SCAN single point with force-theorem magnetic anisotropy, continued from the converged state, 2 runs (5 atoms, 512 k-points, spin-polarised): 1.7 min and 2.8 min (4,096-point k-mesh for the non-self-consistent bands) on 4 vCPUs (Intel Xeon).", "Together these used 19 vCPU-minutes."]}}